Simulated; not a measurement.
{"formula": "AgRuSbO6", "space_group": "C2/c", "property": "band gap", "method": {"name": "HSE06, without phonons or spin–orbit coupling", "program": "dft", "known_error": "In our one test on a magnet of a 4d or 5d metal HSE06's gap was about 2 eV wider than the measured one, and in 44 magnetic insulators of 3d metals it missed by 0.7 eV on average."}, "notes": ["The least direct gap is taken within one spin.", "HSE06 with spin–orbit coupling isn't set up here for magnets.", "Spin–orbit coupling, which is left out, may change this gap.", "Coordinates of k are in the reciprocal axes of the conventional cell.", "The remaining notes are on the crystal's structure and ground state.", "Without a U, r²SCAN can turn an insulating oxide or halide with moments into a metal.", "The magnetic orders were compared without spin–orbit coupling, which is strong on Ru, and can change which is lowest.", "r²SCAN can give a metal moments that are too large, or that the real one lacks, and can choose the wrong order."], "caution": "Some of these results are doubtful; see the notes after them.", "structure": {"cell": {"a": 5.331, "b": 8.862, "c": 9.552, "beta": 96.31}, "sites": [["Ag", "4a", 0, 0, 0], ["Ru", "4e", 0, 0.33, 0.25], ["Sb", "4e", 0, 0.665, 0.25], ["O", "8f", 0.1058, 0.4912, 0.1383], ["O", "8f", 0.1629, 0.1802, 0.1366], ["O", "8f", 0.1711, 0.1855, 0.6368]], "relaxed_in": "r²SCAN", "starting_structure": "a calculated one from the Alexandria database"}, "values": {"band_gap_eV": 1.24, "gap_type": "between opposite spins", "valence_top_at": "zone-boundary point k = (0, 1, 0)", "conduction_bottom_at": "zone-boundary point k = (0, 1, 0)", "least_direct_gap_eV": 1.31, "least_direct_gap_at": "zone-boundary point k = (0, 1, 0)", "band_gap_with_spin_orbit_eV": null}, "ground_state": {"method": "r²SCAN", "program": "dft", "energy_above_hull_meV_per_atom": 50, "band_gap_eV": 0.0, "band_gap_with_spin_orbit_eV": 0.0, "magnetic_order": "ferrimagnetic", "kind_of_order_is_decided_in_this_method": false}, "notes_on_the_results": {"notes": ["The valence top is in the minority spin, and the conduction bottom in the other.", "HSE06 can hold up moments and open a false gap in a compound of a 4d or 5d metal that is really a metal, as many ruthenates and molybdates are.", "The structure was relaxed as a metal's, since r²SCAN leaves it no gap.", "The remaining notes are on the crystal's structure and ground state.", "The crystal's relaxation began in space group P-31c with 18 atoms in the primitive cell, and didn't keep that symmetry.", "The magnetic order is undecided, since the lowest states are too close to rank with confidence."]}, "run_times": {"this_property": ["HSE06 single point with band energies (18 atoms, 75 k-points, bands at 10 k-points, spin-polarised): 85 s on 16 vCPUs (AMD EPYC)."]}}